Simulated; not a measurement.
{"formula": "La2Fe2O3S2", "space_group": "I4/mmm", "property": "lattice thermal conductivity", "of": {"temperature_K": 300}, "method": {"name": "the phonons' Boltzmann equation with three-phonon, four-phonon and isotope scattering but none by spins, and wave-like tunnelling between branches, on forces from r²SCAN", "program": "The DFT code, phono3py 4.13 and FourPhonon 1.3, with our own scripts for the force constants", "known_error": "In our test of r²SCAN near 300 K on 7 crystals with such strongly damped phonons, it was typically a factor of 1.4 from the measured value, and mostly too low. None of those was a metal or a magnet, or held hydrogen."}, "notes": ["The crystal is taken as perfectly ordered, and any mixing of its elements on one kind of site, as in a solid solution, would usually lower the conductivity, and greatly if their masses differ widely.", "The conductivity is a mean over directions, for the perfect lattice as it is at 0 K, whether or not that survives to this temperature.", "The force constants were fitted to the forces in 22 randomly displaced supercells, with Born charges found by perturbation theory with PBEsol+U, on the crystal as relaxed in that, with a U of 3.5 eV on Fe.", "The strongest bonds set the cubic forces' share, which says little of a loosely held atom.", "The carriers' medians are weighted by the heat that each mode carries, and that of the free path needn't be the product of the other two. These medians follow whichever modes still carry the heat, so more scattering can raise them.", "The carriers' speed along a direction is only its part that way, and the figures that name no direction are of the mean.", "Branches are counted from the lowest at each wavevector.", "The phonons' mesh has 1,014 wavevectors, and a listed mode's share of the heat is that of all its equivalent wavevectors together. The modes nearest Γ also stand for the longer waves that the mesh misses, so their shares, and those of the lowest frequencies, depend on the mesh. The four-phonon rates are sampled at random, so the lifetime and share of a mode that is scattered mostly that way can be far off.", "Tunnelling between branches is in the conductivity, and is left out of the shares of the heat and of the medians.", "The grains' walls are taken to scatter every phonon. The values by axis within one grain have the bulk crystal's tunnelling.", "The heat capacity and the diffusivity too are the vibrations' alone.", "Wavevectors q are in the reciprocal axes of the conventional cell.", "The remaining notes are on the crystal's structure and ground state.", "r²SCAN can choose the wrong magnetic order, or give one to a crystal that really has none.", "r²SCAN puts the magnetic metals Cr, Fe and Co too low in energy beside many of their compounds, so this crystal's energy above the hull may be too high."], "caution": "Some of these results are doubtful; see the notes after them.", "values": {"conductivity_W_per_m_K": 3.8, "conductivity_by_axis_W_per_m_K": {"a": 4.9, "b": 4.9, "c": 1.5}, "isotopically_pure_conductivity_W_per_m_K": 3.8, "conductivity_in_100_nm_grains_W_per_m_K": 3.0, "conductivity_by_axis_within_one_100_nm_grain_W_per_m_K": {"a": 4.0, "b": 4.0, "c": 0.94}, "frequency_below_which_heat_is_carried_in_100_nm_grains_cm-1": {"50%": 104, "90%": 377}, "percent_of_heat_by_the_lowest_three_branches_in_100_nm_grains": 43, "lattice_thermal_diffusivity_mm2_per_s": 1.7, "isochoric_heat_capacity_MJ_per_m3_K": 2.25, "heat_carriers": {"median_free_path_nm": 7.0, "median_speed_km_per_s": 2.7, "median_lifetime_ps": 3.1, "percent_of_heat_capacity_that_carries_half_the_heat": 3.6}, "heat_carriers_along_the_best_direction": {"median_speed_km_per_s": 2.3, "median_lifetime_ps": 2.5, "percent_of_heat_capacity_that_carries_half_the_heat": 3.0}, "heat_carriers_along_the_worst_direction": {"median_speed_km_per_s": 1.8, "median_lifetime_ps": 17, "percent_of_heat_capacity_that_carries_half_the_heat": 0.11}, "frequency_below_which_heat_is_carried_cm-1": {"50%": 79, "90%": 370}, "percent_of_heat_by_frequency_cm-1": {"0 to 50": 36, "50 to 100": 22, "100 to 150": 11, "150 to 200": 6, "200 to 250": 2, "250 to 300": 1, "300 to 350": 9, "350 to 400": 9, "400 to 450": 3, "over 450": 2}, "percent_of_heat_by_branch": {"1": 17, "2": 20, "3": 17, "4": 2, "5": 3, "6": 2, "7 to 27": 39}, "modes_that_carry_the_most_heat": [{"branch": 2, "at": "q = (1/13, 0, 0)", "equivalent_wavevectors": 4, "frequency_cm-1": 22, "speed_km_per_s": 3.4, "lifetime_ps": 91, "percent_of_heat": 6.1}, {"branch": 3, "at": "q = (1/13, 0, 0)", "equivalent_wavevectors": 4, "frequency_cm-1": 37, "speed_km_per_s": 5.5, "lifetime_ps": 21, "percent_of_heat": 3.8}, {"branch": 1, "at": "q = (1/13, 0, 1/3)", "equivalent_wavevectors": 8, "frequency_cm-1": 23, "speed_km_per_s": 2.6, "lifetime_ps": 54, "percent_of_heat": 3.5}, {"branch": 3, "at": "q = (0, 0, 1/3)", "equivalent_wavevectors": 2, "frequency_cm-1": 26, "speed_km_per_s": 4.0, "lifetime_ps": 68, "percent_of_heat": 3.1}, {"branch": 3, "at": "q = (1/13, 0, 1/3)", "equivalent_wavevectors": 8, "frequency_cm-1": 44, "speed_km_per_s": 4.7, "lifetime_ps": 12, "percent_of_heat": 2.5}, {"branch": 2, "at": "q = (1/13, 0, 1/3)", "equivalent_wavevectors": 8, "frequency_cm-1": 27, "speed_km_per_s": 3.0, "lifetime_ps": 23, "percent_of_heat": 2.1}, {"branch": 1, "at": "q = (1/13, 1/13, 1/3)", "equivalent_wavevectors": 8, "frequency_cm-1": 29, "speed_km_per_s": 2.5, "lifetime_ps": 34, "percent_of_heat": 2.0}, {"branch": 3, "at": "q = (1/13, 1/13, 1/3)", "equivalent_wavevectors": 8, "frequency_cm-1": 56, "speed_km_per_s": 4.2, "lifetime_ps": 6.9, "percent_of_heat": 1.1}], "heat_capacity_weighted_anharmonic_linewidth_percent_of_frequency": 4.8, "cubic_forces_at_classical_thermal_displacements_percent_of_harmonic": 17, "four_phonon_percent_of_heat_carrying_phonons_scattering": 16, "tunnelling_percent_of_conductivity": 7}, "structure": {"cell": {"a": 4.027, "c": 18.016}, "sites": [["La", "4e", 0, 0, 0.1809], ["Fe", "4c", 0, 0.5, 0], ["O", "2a", 0, 0, 0], ["O", "4d", 0, 0.5, 0.25], ["S", "4e", 0, 0, 0.408]], "relaxed_in": "r²SCAN", "starting_structure": "a calculated one from the Open Quantum Materials Database"}, "ground_state": {"method": "r²SCAN", "program": "dft", "energy_above_hull_meV_per_atom": 30, "magnetic_order": "antiferromagnetic"}, "notes_on_the_results": {"notes": ["The forces are those of the antiferromagnetic state that was calculated, at 0 K. Its spins then have less symmetry than the crystal, so the fit averages the force constants over their domains, and misses the harmonic forces by 5.4%. Heat that the spins carry is left out, and so is their scattering of phonons. That scattering would lower the lattice's part, above all where the spins are disordered. In our test at 300 K, MnF₂, MnO and MnTe, and NiO and Fe₂O₃ with a U, came out at 0.7 to 1.4 times their measured conductivities, but Cr₂O₃ at 3.4 times.", "The conductivity would be 25% higher without four-phonon scattering, and 1% lower in the relaxation-time approximation.", "Our own correction for the longest sound waves, which phono3py's mesh samples poorly, gives 10% of the conductivity.", "Tunnelling isn't calculated again for the mean values without four-phonon scattering, with one isotope of each element and in grains, but is held at 0.25 W/(m K).", "By the fitted force constants, the lowest optical mode at Γ is 67 cm⁻¹, moving the atoms mostly perpendicular to c, with 53% of its kinetic energy on Fe and 34% on La; and the lowest mode of the waves that double the cell, at the zone-boundary point q = (0, 0, 1), is 41 cm⁻¹, moving the atoms mostly perpendicular to c, with 89% of its kinetic energy on La.", "At 300 K its phonons are strongly damped. Heat then also shifts their frequencies, which is left out, and can change the value by a third or more.", "A separate calculation of its harmonic spectrum, by frozen waves, found no imaginary mode at its own wavevectors.", "The remaining notes are on the crystal's structure and ground state.", "Without a U, the gap in r²SCAN of a compound with moments on an open d shell can be several times too narrow."]}, "run_times": {"this_property": ["Drawing of randomly displaced supercells: 2 s on 4 vCPUs (AMD EPYC).", "r²SCAN single point, 26 runs (spin-polarised): from 74 s (108 atoms, 4 k-points) to 8.2 min (180 atoms, 4 k-points) on 16 vCPUs, summing to 87 min.", "PBEsol+U single point, 2 runs (36 atoms, 18 k-points, spin-polarised): 22 to 30 s each on 4 vCPUs (AMD EPYC).", "PBEsol+U single point (36 atoms, 75 k-points, spin-polarised): 29 s on 16 vCPUs (AMD EPYC).", "PBEsol+U search for the lowest filling of the orbitals (36 atoms, 9 k-points, spin-polarised, light settings): 2.4 min on 4 vCPUs (AMD EPYC).", "PBEsol+U relaxation (36 atoms, 18 k-points, spin-polarised, 6 steps): 28 s on 16 vCPUs (AMD EPYC).", "PBEsol+U single point with band energies, 3 runs (36 atoms, 75 k-points, spin-polarised): from 33 s (bands at 10 k-points) to 71 s (bands at 60 k-points) on 16 vCPUs (AMD EPYC), summing to 2.6 min.", "PBEsol+U DFPT permittivity and Born charges with their ground state (36 atoms, 32 k-points, 128-point k-mesh for the field's response in a reduced basis, spin-polarised): 9.4 min on 32 vCPUs (AMD EPYC).", "phono3py and FourPhonon, phonon Boltzmann transport with three-phonon scattering and randomly sampled four-phonon processes, after a fit of force constants to given forces (9 atoms, 1,014 three-phonon q-points): 4.6 min on 16 vCPUs (AMD EPYC).", "Together these used 31 vCPU-hours."]}}